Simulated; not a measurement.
{"formula": "YSc2Pd4Ga", "space_group": "R-3m", "property": "Bader charges", "method": {"name": "r²SCAN, with Bader's analysis of the density", "program": "our DFT code", "known_error": "In our tests on over 100 crystals, our DFT code's and VASP's mean charges of an element differed by 0.01 e in the median, and by about 0.3 e at most, in perchlorates, where our DFT code's match a calculation with all the electrons."}, "notes": ["Sites are numbered by element in the order of the structure's list, and are given only where an element's atoms differ by 0.05 e or more.", "A Bader charge is not an oxidation state: in a salt it's usually smaller, and in an alloy it also counts how the atoms share the space.", "Our own script averages the atoms' charges, and gives any maximum of the density on a bond between two like atoms of a non-metal or metalloid to those atoms.", "Electrons between the atoms, as in an electride, count as an atom's unless the density has a maximum there."], "values": {"mean_charges_e": {"Y": 1.7, "Sc": 1.59, "Pd": -1.28, "Ga": 0.24}, "charges_of_unlike_sites_e": {"Pd1": -1.07, "Pd2": -1.49}, "mean_basin_volumes_Å3": {"Y": 15.3, "Sc": 10.8, "Pd": 23.3, "Ga": 14.5}}, "structure": {"cell": {"a": 4.595, "c": 23.765}, "sites": [["Y", "3a", 0, 0, 0], ["Sc", "6c", 0, 0, 0.2409], ["Pd", "6c", 0, 0, 0.1271], ["Pd", "6c", 0, 0, 0.393], ["Ga", "3b", 0, 0, 0.5]], "relaxed_in": "r²SCAN", "starting_structure": "a calculated one from the Alexandria database"}, "ground_state": {"method": "r²SCAN", "program": "our DFT code", "energy_above_hull_meV_per_atom": 78, "magnetic_order": "none"}, "run_times": {"this_property": ["Our DFT code, r²SCAN single point with Bader charges (8 atoms, 784 k-points): 24 s on 4 vCPUs (AMD EPYC)."]}}